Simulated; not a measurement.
{"formula": "Ba5Zn2(BO3)4F2", "space_group": "C2/c", "property": "orbital make-up of the electronic states", "method": {"name": "r²SCAN, with Löwdin's projections of the states", "program": "our DFT code", "known_error": "In our tests on 61 crystals, our DFT code and VASP agreed within 0.05 eV on a centre and 1 point on a share nine times in ten, but another choice of orbitals often changes a share by 10 to 60% of itself, and typically moves a centre by 0.1 eV, or by 0.3 for an early metal's d and 0.7 for a metal's p."}, "notes": ["Our DFT code projects the states on free atoms' orbitals, made orthogonal by Löwdin's method, and our own script averages over energy, so counts and shares are approximate.", "A shell's centre is the mean energy of the middle 80% of its filled states, over all its element's atoms, and its marks are the means around their 10% and 90% points. Its count includes its share of the bonds, so a formally empty shell has one too.", "What a shell has below the lowest energy that is counted, as in the 2s bands of N, O and F, is left out, so its count can be short.", "In our tests against measurement (in arXiv:1505.05245 and arXiv:2007.11150), r²SCAN put the d states of Zn and Cd 1.6 to 3.2 eV too high.", "Energies are from the valence-band top, and states are counted down to −12 eV, or −17 for Ba 5p and Zn 3d. A shell may have gaps between its marks, so its centre is a mean and needn't be a level. Weight in a distant band can pull a mark far out, and the centre too.", "The shares of the highest filled and the lowest empty state are means over any states that are degenerate with them. Those within 0.3 eV can differ, since a flatter band nearby can outweigh that state.", "The empty d shell of Ba is projected on for the shares, and not for the counts.", "The d shell of Ba is wide enough to take in part of the neighbours' states, so its weight in the filled states can be too high.", "These states are calculated without spin–orbit coupling, which would split Ba 5p.", "The remaining notes are on the crystal's structure and ground state.", "The gap in r²SCAN is typically 20 to 30% too narrow, by our tests."], "caution": "Some of these results are doubtful; see the notes after them.", "values": {"filled_shells": {"Ba 5p": {"electrons_per_atom": 5.9, "centre_eV": -10.81, "lower_mark_eV": -11.0, "upper_mark_eV": -9.6}, "Zn 3d": {"electrons_per_atom": 9.9, "centre_eV": -4.46, "lower_mark_eV": -5.9, "upper_mark_eV": -2.2}, "B 2p": {"electrons_per_atom": 1.1, "centre_eV": -4.28, "lower_mark_eV": -6.6, "upper_mark_eV": -2.8}, "O 2p": {"electrons_per_atom": 5.2, "centre_eV": -2.63, "lower_mark_eV": -5.9, "upper_mark_eV": -0.6}, "F 2p": {"electrons_per_atom": 5.8, "centre_eV": -3.43, "lower_mark_eV": -4.3, "upper_mark_eV": -2.8}}, "shares_within_0.3_eV_of_the_valence_band_top_percent": {"O 2p": 91, "Zn 3d": 3, "Ba 5d": 3, "the rest": 2}, "shares_within_0.3_eV_of_the_conduction_band_bottom_percent": {"Ba 5d": 8, "O 2p": 7, "B 2p": 1, "the rest": 83}, "shares_of_the_highest_filled_state_percent": {"O 2p": 95, "Zn 3d": 2, "Ba 5d": 1, "the rest": 2}, "shares_of_the_lowest_empty_state_percent": {"Ba 5d": 6, "O 2p": 5, "B 2p": 1, "the rest": 88}}, "structure": {"cell": {"a": 25.793, "b": 7.285, "c": 8.008, "beta": 105.55}, "sites": [["Ba", "4e", 0, 0.0692, 0.25], ["Ba", "8f", 0.0747, 0.3893, 0.6651], ["Ba", "8f", 0.1675, 0.0935, 0.4035], ["Zn", "8f", 0.1911, 0.3456, 0.0167], ["B", "8f", 0.0767, 0.1929, 0.03], ["B", "8f", 0.225, 0.3477, 0.7239], ["O", "8f", 0.0244, 0.2525, 0.9605], ["O", "8f", 0.0874, 0.0168, 0.0912], ["O", "8f", 0.1171, 0.3184, 0.0282], ["O", "8f", 0.182, 0.2739, 0.7721], ["O", "8f", 0.2179, 0.4093, 0.556], ["O", "8f", 0.2242, 0.1438, 0.1644], ["F", "8f", 0.0776, 0.3123, 0.3512]], "relaxed_in": "r²SCAN", "starting_structure": "a calculated one from the Materials Project"}, "ground_state": {"method": "r²SCAN", "program": "our DFT code", "energy_above_hull_meV_per_atom": 0, "magnetic_order": "none"}, "notes_on_the_results": {"notes": ["The highest energy at which Ba 5p holds most of the states is −10.51 eV, and the next band begins 3.60 eV above that.", "The rest of the states lies in shells that aren't named, such as most elements' outer s, or in no orbital, as between the atoms. At the conduction-band bottom it is so large that the named shells are a poor description. Most metals' empty p shells aren't projected on, so their neighbours' counts and shares take in part of that weight."]}, "run_times": {"this_property": ["Our DFT code, r²SCAN single point with density of states, 2 runs (50 atoms, 4×4×4 k-mesh, 448-point k-mesh for the density of states): 2.9 to 3.8 min each on 16 vCPUs (AMD EPYC).", "Of these, the runs added for the analysis of the shells (methods run: r²SCAN) used 46 vCPU-minutes.", "Of these, the runs added for the analysis of the band edges (methods run: r²SCAN) used 60 vCPU-minutes.", "A calculation may also rest on runs that weren't added for it."]}}